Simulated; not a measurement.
{"formula": "C12H11N3", "space_group": "P2_1", "property": "refractive index and optical absorption", "method": {"name": "r²SCAN+rVV10 by independent particles, moved to HSE06's gap, without excitons, local fields, phonons or spin–orbit coupling", "program": "dft", "known_error": "In our tests on three crystals of molecules or rare-gas atoms the refractive index was 6 to 9% too high, partly because their relaxed cells are denser than the measured ones."}, "notes": ["Local fields, which are strong in a molecule or a molecular ion, would lower the index most along its bonds, and can halve the birefringence.", "The onsets rest on HSE06's gap, which is too narrow in such crystals, and leave out excitons, which lower a real edge and so take back much of that error, or reverse it. In our two tests, that gap lay 0.3 and 0.4 eV above the measured edge of absorption.", "The remaining notes are on the crystal's structure and ground state.", "In a crystal of molecules, the gap in r²SCAN+rVV10 was typically 35 to 45% narrower than by G₀W₀ in our tests."], "values": {"refractive_index_at_long_wavelengths": 1.93, "electronic_permittivity": 3.73, "refractive_index_at_589_nm": 2.08, "refractive_index_at_589_nm_by_polarisation": {"nearly perpendicular to the ab plane": 1.92, "at 4° from a": 2.09, "along b": 2.22}, "birefringence_at_long_wavelengths": 0.175, "birefringence_at_589_nm": 0.298, "abbe_number": 6.4, "onset_of_direct_absorption_at_1_per_μm_eV": 3.27, "onset_above_band_gap_eV": 0.02, "onset_of_direct_absorption_at_10_per_μm_eV": 3.27, "direct_absorption_at_589_nm_per_μm": 0, "efficiency_of_an_ideal_solar_cell_0.5_μm_thick_by_direct_absorption_percent": 1.9}, "structure": {"cell": {"a": 9.625, "b": 5.086, "c": 11.063, "beta": 116.44}, "sites": [["C", "2a", 0.1234, -0.0104, 0.1821], ["C", "2a", 0.1392, 0.8561, 0.6857], ["C", "2a", 0.1445, 0.9634, 0.0662], ["C", "2a", 0.1479, 0.8967, 0.565], ["C", "2a", 0.2032, 0.1861, 0.2751], ["C", "2a", 0.2261, 0.6585, 0.7734], ["C", "2a", 0.2445, 0.1298, 0.0434], ["C", "2a", 0.2446, 0.7372, 0.533], ["C", "2a", 0.3042, 0.3534, 0.2543], ["C", "2a", 0.3253, 0.3242, 0.138], ["C", "2a", 0.3244, 0.5, 0.7419], ["C", "2a", 0.3322, 0.5401, 0.6198], ["H", "2a", 0.0447, 0.8593, 0.1991], ["H", "2a", 0.0637, 0.9785, 0.7112], ["H", "2a", 0.0789, 1.0499, 0.4966], ["H", "2a", 0.0817, 0.8127, -0.0072], ["H", "2a", 0.187, 0.2108, 0.3653], ["H", "2a", 0.2183, 0.6249, 0.867], ["H", "2a", 0.2521, 0.7678, 0.439], ["H", "2a", 0.2628, 0.1099, 0.954], ["H", "2a", 0.367, 0.5052, 0.3264], ["H", "2a", 0.4081, 0.4178, 0.5952], ["H", "2a", 0.4407, 0.4514, 0.0269], ["N", "2a", 0.4111, 0.3092, 0.8384], ["N", "2a", 0.426, 0.4857, 0.1122], ["N", "2a", 0.4949, 0.1697, 0.8016]], "relaxed_in": "r²SCAN+rVV10", "starting_structure": "a measured one from the Crystallography Open Database"}, "ground_state": {"method": "r²SCAN+rVV10", "program": "dft", "energy_above_hull_meV_per_atom": 244, "magnetic_order": "none"}, "notes_on_the_results": {"notes": ["Every transition is moved up by 0.74 eV, which makes the least direct gap 3.27 eV, as in HSE06. The band gap in HSE06 is 3.25 eV, and without phonons nothing is absorbed between the two.", "The transition across r²SCAN+rVV10's least direct gap, at Γ, is weak: its Kane energy 2|p|²/m is 0.76 eV, as a mean over polarisations. The first transition at that point whose mean Kane energy is 1 eV or more lies 0.08 eV higher. But absorption is strong just above that gap, so the transition across the least direct gap doesn't describe the edge.", "The polarisations' onsets lie close together: their spread, from where one reaches 1 per μm to where all do, is 0.02 eV.", "Up to 10 eV, the mean ε₂, smoothed by 0.1 eV, has 5 peaks, of which the lowest in energy and the most prominent are 12 at 3.4 eV, 4.2 at 4.6 eV, 4.3 at 6.1 eV and 3.0 at 6.9 eV.", "The remaining notes are on the crystal's structure and ground state.", "Its volume ends 7% smaller than in the measured structure from which it began. The calculation leaves out thermal and zero-point expansion."]}, "run_times": {"this_property": ["HSE06 single point with band energies (52 atoms, 30 k-points, bands at 8 k-points): 38 s on 32 vCPUs (AMD EPYC).", "r²SCAN+rVV10 single point with independent-particle optics (52 atoms, 48 k-points, 195 bands, k·p interpolation between the k-points): 39 s on 16 vCPUs (AMD EPYC).", "r²SCAN+rVV10 single point with independent-particle optics (52 atoms, 48 k-points, 1 k-point for the optics, 72 empty bands): 52 s on 16 vCPUs (Intel Xeon).", "Together these used 45 vCPU-minutes."]}}